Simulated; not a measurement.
{"formula": "Cu2GaAlSe2S2", "space_group": "C2", "property": "point defect", "of": {"defect": "Mg on Cu's site", "site": ["Cu", "2a", 0, 0, 0]}, "method": {"name": "HSE06 supercell at one k-point, with the atoms held where r²SCAN left them after a search in PBEsol, and corrected for its size", "program": "VASP 6.6.1, with our DFT code for the band gap and the permittivities, and pydefect 0.10.1 for the correction"}, "notes": ["This Mg has its usual valence at a charge of +1, so at −1 the last electrons may be trapped on the host's atoms beside it, or lie in its own 3s shell. Only the nearest neighbours are listed, so longer bonds may be left out.", "The remaining notes are on the crystal's structure and ground state.", "r²SCAN puts Cu's and Ag's filled d levels too high, so such a compound's gap is typically 0.6 to 1.1 eV too narrow, and can close."], "caution": "Some of these results are doubtful; see the notes after them.", "values": {"host_band_gap_eV": 2.17, "stable_charges": [1, -1], "further_charges_may_be_stable": true, "transition_levels": [{"charges": "+1/-1", "above_valence_band_eV": 2.14, "below_conduction_band_eV": 0.04}]}, "structure": {"cell": {"a": 7.705, "b": 10.788, "c": 5.462, "beta": 135.1}, "sites": [["Cu", "2a", 0, 0, 0], ["Cu", "2b", 0, 0.2795, 0.5], ["Ga", "2a", 0, 0.5131, 0], ["Al", "2b", 0, 0.7711, 0.5], ["Se", "4c", 0.2442, 0.1417, 0.9971], ["S", "4c", 0.249, 0.8897, 0.5072]], "relaxed_in": "r²SCAN", "starting_structure": "a calculated one from the Materials Project"}, "ground_state": {"method": "r²SCAN", "program": "our DFT code", "energy_above_hull_meV_per_atom": 30, "magnetic_order": "none"}, "notes_on_the_results": {"notes": ["Charges from +1 to −1 were calculated, in a supercell of 48 atoms whose images lie 10.2 Å apart. There, at one mean-value k-point, away from Γ, VASP relaxed 13 defect structures with PBEsol, and then, with r²SCAN, the best at each charge that the defect held. A relaxation stops, often at its first step in the second functional, once it is predicted to gain under 4 meV more in the first or 8 meV in the second, and that gain is counted. One that runs out of steps may have up to 50 meV left. The size correction (after Kumagai and Oba) uses a static permittivity of 9.2 to 9.9 by axis. Of two sites it is on the one that is lowest at a charge of +1, by 0.00 eV in PBEsol. Its other charges were started only there, and on another site its levels may differ.", "VASP then ran HSE06 on three of the defect's structures and on the perfect cell, with the atoms held. Those are the states that were stable in r²SCAN or might become so, and the hybrid hasn't tested any other charge. The valence-band top is the perfect cell's highest level, moved by r²SCAN's step from its k-point to the true top, and the gap of 2.2 eV is HSE06's by our DFT code.", "As the Fermi level rises through the gap, the defect's charge goes from +1 to −1. (+1/−1) lies 2.14 eV above the valence-band top and 0.04 eV below the conduction-band bottom. It takes more than one electron at once, but there the charge 0 lies 0.01 eV higher by a hydrogen-like estimate, so near that a negative U isn't shown.", "Counting from the valence-band top, the study from r²SCAN's energies, in the same gap, has (+1/−1) at 2.10 eV.", "At a charge of +1, it has 2 S at 2.42 Å and 2 Se at 2.50 Å, where Cu had 2 S at 2.29 Å and 2 Se at 2.43 Å. At a charge of −1, it has 2 S at 2.46 Å, 2 Se at 2.51 to 2.59 Å and 1 Ga at 2.73 Å, where Cu had 2 S at 2.29 Å and 2 Se at 2.43 Å, and one Ga atom has moved 1.2 Å towards the defect's site.", "At a charge of −1 at least one starting structure didn't settle, or rearranged the whole cell, and is left out.", "The level (+1/−1) lies so near the conduction-band bottom that the charge −1 may not be stable."], "on_the_method": {"known_error": "Twenty donors' levels were 0.13 eV from measured ones on average, but the eight deeper than 0.1 eV were 0.3 off and the worst 1.2."}}, "run_times": {"this_property": ["Our DFT code, r²SCAN single point (8 atoms, 75 k-points): 11 s on 4 vCPUs (Intel Xeon 6975P-C).", "Our DFT code, HSE06 single point with band energies (8 atoms, 112 k-points, bands at 3 k-points): 2.0 min on 16 vCPUs (AMD EPYC).", "Our DFT code, r²SCAN single point with band energies (8 atoms, 128 k-points, bands at 4 k-points): 14 s on 4 vCPUs (AMD EPYC).", "Our DFT code, r²SCAN DFPT Γ-point phonons, permittivity and Born charges with their ground state (8 atoms, 128 k-points, further k-points of its own for the field's response): 93 s on 16 vCPUs (AMD EPYC).", "pydefect, finite-size charge corrections, 20 runs: 2 to 3 s each on 4 vCPUs (AMD EPYC), summing to 53 s.", "Its runs, timed or not, include those on the perfect crystal, and the semilocal search for the defect's structures."]}}